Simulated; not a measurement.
{"material": "amorphous SiO₂/largely crystalline HfO₂ with an oxide layer of 75% Sc and 25% Bi", "family": "dipole layers between amorphous silica and largely crystalline hafnia", "design": {"dopant": "Bi", "codopant": "Sc", "share": 75}, "added_cations_1e14_per_cm2": {"Bi": 1.81, "Sc": 5.44}, "method": "Learned potentials made this structure. NEP89 quenched the two films, and PET-MAD relaxed them, and then, with every mass set to 25 u, melted the middle of the stack at 5000 K, held it at 3200 K for 4.5 ps, cooled it to 1400 K in 9 ps and then to 100 K, and relaxed it. r²SCAN at 500 eV (PAW, Γ point, dipole correction) then relaxed it for up to 12 steps, towards 0.12 eV/Å. Atoms tagged 0 stayed where the potentials put them, and those tagged 2 moved as one body. The undoped stacks' and crystalline oxides' values were calculated beforehand in the DFT code, with the same PAW files. A threshold shift is the vacuum step of a blank, which is the same stack with a layer of HfO₂, less this stack's.", "check_against_measurements": "This method missed its check: for six elements, differences between mean shifts were 0.32 V off, where 0.25 was allowed and predicting no change gives 0.44. That supports a large change's direction, and not its size. The other quantities are unchecked. No measured shift was compared for Bi. Measured with Sc alone, in other stacks: −0.05 V for a whole film of its oxide, with fixed charge taken out (Adachi et al., ECS Transactions 11(4), 157, 2007).", "limits": "There is no silicon channel, gate metal or fixed charge, and the layer was put at the interface by hand. The potentials have no explicit long-range electrostatics. PET-MAD's energies favour large dipoles more than r²SCAN's do, so it probably exaggerates differences between layers. The slab's free faces can set its gap. The melt's height is fixed by an assumed volume for each oxide, which the added thickness mostly repeats.", "note": "This is one small glass. Its step scatters from glass to glass by 0.6 to 1.2 V, depending on the layer, so only the mean of many is a prediction. A state's shares are as the DFT code divides it among the atoms, and another division would give other shares.", "zero_of_the_shifts": "The blank only adds HfO₂ to HfO₂, which should shift nothing, yet its vacuum step lies 0.26 ± 0.05 V from that of the stack with no layer, for an unknown cause. So the zero of these shifts is unsure by about that much, and those from the blank were mostly more negative than the measured ones.", "threshold_shift_of_all_cells_V": {"mean": -0.292, "standard_error": 0.066, "cells": 126, "mean_from_the_stack_with_no_layer": -0.022}, "r2SCAN": {"vacuum_step_hafnia_less_silica_eV": -1.08, "slab_gap_eV": 3.777, "highest_filled_state_shares": {"O": 0.82, "Si": 0.01, "Hf": 0.02, "Sc": 0.02, "Bi": 0.13}, "lowest_empty_state_shares": {"O": 0.5, "Si": 0.0, "Hf": 0.5, "Sc": 0.0, "Bi": 0.0}, "threshold_shift_V": -0.595, "largest_force_left_eV_per_angstrom": 0.117, "dopants": {"Bi": {"effective_coordination_number": 4.15, "oxygen_bond_angstrom": 2.253, "share_of_its_oxygens_on_Si": 0.12, "share_of_its_oxygens_on_Hf": 0.62}, "Sc": {"effective_coordination_number": 5.22, "oxygen_bond_angstrom": 2.083, "share_of_its_oxygens_on_Si": 0.38, "share_of_its_oxygens_on_Hf": 0.58}}, "Si_O_Si_bridges": 41, "oxygens_on_one_Si": 13, "O_O_bonds": 0}, "structure_from_the_learned_potentials": {"cell_angstrom": [10.5, 10.5, 29.0], "elements": "O O O Si O O O Si Si Si O O O O Si O O O O O O O O O O Si Si O O O Si Si O Si O O Si O O O Si Si Si O Si O O Si O O O O O O O O Si O Si O O Si Si O Si O Si Si O Si O O O Hf O O Hf O O Hf O O O Hf O O Hf Hf Hf O O Hf Hf O O O Hf Hf O O O O O O O Hf O Hf Hf Hf O O O O O O O Hf O O Hf O O Hf O Hf O O O Hf Hf O Hf O O O O O O O O Hf Hf O O Sc O O Sc O O Sc O O O O O Bi O Sc Sc Sc Bi O", "tags": "10011101101011011000001010011010111000100000101001110010001011000011011122122111111212222111221121222212211112121222111122112111111121211222212111111111111111111111", "positions_angstrom": [[5.987, 0.791, 17.335], [8.244, 7.063, 5.147], [1.873, 1.411, 6.966], [3.699, 4.16, 12.118], [10.082, 6.515, 15.276], [2.383, 6.265, 10.126], [1.326, 9.439, 7.235], [6.39, 6.17, 10.626], [9.78, 2.647, 9.592], [7.905, 9.722, 8.442], [6.245, 0.981, 11.298], [9.821, 8.393, 6.425], [5.818, 8.977, 12.101], [3.521, 5.822, 12.339], [4.308, 3.884, 6.355], [2.55, 0.79, 11.653], [6.105, 3.124, 9.832], [9.495, 9.501, 8.772], [7.973, 9.884, 5.231], [5.726, 4.216, 5.632], [7.394, 2.097, 5.499], [3.8, 10.243, 7.46], [8.73, 1.113, 14.324], [7.485, 3.846, 7.548], [7.325, 5.862, 9.368], [7.238, 3.66, 5.935], [0.405, 1.994, 6.715], [0.532, 2.426, 10.619], [7.563, 3.106, 12.212], [1.698, 5.361, 7.702], [5.263, 9.115, 13.669], [2.68, 9.256, 8.083], [2.333, 3.314, 12.457], [2.191, 9.685, 11.207], [8.451, 1.883, 10.106], [7.784, 0.582, 7.561], [1.443, 4.853, 6.171], [3.001, 4.612, 5.661], [4.901, 3.86, 13.102], [8.394, 4.509, 5.157], [8.338, 4.94, 8.406], [3.43, 1.327, 7.356], [1.965, 6.646, 8.641], [0.536, 7.417, 8.698], [6.839, 9.958, 11.295], [4.382, 4.26, 7.959], [9.366, 4.225, 9.436], [0.031, 8.687, 7.828], [7.431, 8.528, 7.404], [2.28, 9.74, 9.581], [5.272, 7.637, 14.431], [3.784, 9.757, 13.762], [0.649, 3.451, 6.078], [0.347, 5.81, 5.368], [6.922, 9.54, 9.701], [4.195, 2.248, 6.268], [9.213, 5.822, 5.683], [9.158, 5.789, 7.31], [7.076, 2.308, 10.899], [9.852, 1.128, 5.835], [2.224, 7.286, 15.258], [1.459, 2.034, 11.899], [8.248, 0.815, 6.007], [3.086, 7.684, 8.022], [8.273, 8.459, 5.988], [10.147, 2.132, 8.111], [3.516, 6.889, 11.092], [4.57, 3.267, 9.265], [3.798, 1.894, 8.828], [5.306, 1.937, 16.386], [3.203, 8.403, 11.502], [8.322, 9.915, 11.838], [9.181, 1.088, 21.578], [5.257, 9.924, 22.278], [0.35, 8.673, 17.347], [3.983, 2.782, 23.476], [5.456, 6.245, 21.966], [5.44, 2.813, 19.842], [5.247, 9.498, 20.041], [4.362, 4.6, 18.931], [9.536, 3.486, 15.18], [9.577, 7.983, 21.059], [8.048, 8.675, 18.85], [2.876, 7.807, 23.222], [6.379, 2.411, 15.326], [1.089, 4.458, 21.783], [5.35, 2.711, 21.936], [7.81, 1.045, 23.114], [0.419, 6.454, 21.766], [4.677, 3.156, 17.33], [7.649, 1.659, 19.252], [9.577, 1.392, 18.71], [2.636, 4.46, 23.085], [3.437, 9.762, 23.671], [8.855, 3.921, 21.209], [7.289, 6.905, 20.924], [0.018, 2.656, 22.042], [0.559, 8.334, 15.407], [6.056, 8.193, 22.767], [6.905, 6.032, 23.463], [3.843, 4.365, 21.44], [6.371, 4.43, 21.559], [0.966, 1.333, 17.619], [8.77, 9.566, 23.076], [1.182, 8.402, 22.313], [0.605, 4.326, 18.937], [9.105, 1.027, 16.851], [7.83, 2.981, 14.183], [7.531, 3.606, 19.628], [8.031, 7.666, 22.637], [0.666, 4.816, 16.992], [9.179, 2.714, 23.595], [9.418, 9.031, 14.463], [1.506, 2.79, 23.648], [1.607, 6.216, 23.527], [1.16, 0.799, 22.107], [4.094, 5.388, 15.422], [6.913, 6.987, 18.858], [1.843, 2.686, 15.44], [2.068, 8.717, 19.7], [10.268, 9.895, 21.514], [3.91, 7.835, 21.564], [3.444, 0.832, 18.625], [5.394, 0.811, 19.216], [6.194, 0.102, 23.853], [1.878, 10.005, 18.228], [3.944, 1.298, 15.796], [7.402, 4.958, 14.98], [6.687, 5.954, 12.122], [3.902, 7.95, 19.246], [9.108, 5.186, 16.256], [9.159, 3.676, 18.312], [7.943, 4.358, 22.961], [3.439, 6.215, 18.096], [6.474, 0.983, 21.549], [10.334, 10.106, 19.488], [5.537, 7.749, 17.715], [6.704, 2.797, 23.444], [9.335, 6.091, 22.973], [3.86, 0.985, 21.6], [4.061, 6.073, 23.485], [9.82, 7.93, 18.912], [2.736, 1.181, 23.246], [2.516, 3.739, 18.767], [0.365, 6.168, 19.732], [4.045, 7.295, 16.234], [6.27, 10.162, 14.364], [6.535, 4.912, 18.507], [0.038, 1.677, 15.499], [1.234, 10.318, 15.223], [0.805, 9.405, 11.926], [9.808, 10.281, 12.946], [3.256, 8.862, 17.415], [0.279, 2.563, 19.965], [5.065, 6.331, 19.93], [4.953, 6.754, 10.261], [0.622, 1.515, 13.178], [1.924, 5.042, 15.088], [8.74, 6.432, 17.916], [2.719, 0.765, 14.302], [2.717, 2.336, 17.24], [5.637, 5.563, 14.031], [7.842, 10.021, 15.726], [3.836, 3.945, 10.52]]}, "structure_after_r2SCAN": {"cell_angstrom": [10.5, 10.5, 29.0], "elements": "O O O Si O O O Si Si Si O O O O Si O O O O O O O O O O Si Si O O O Si Si O Si O O Si O O O Si Si Si O Si O O Si O O O O O O O O Si O Si O O Si Si O Si O Si Si O Si O O O Hf O O Hf O O Hf O O O Hf O O Hf Hf Hf O O Hf Hf O O O Hf Hf O O O O O O O Hf O Hf Hf Hf O O O O O O O Hf O O Hf O O Hf O Hf O O O Hf Hf O Hf O O O O O O O O Hf Hf O O Sc O O Sc O O Sc O O O O O Bi O Sc Sc Sc Bi O", "tags": "10011101101011011000001010011010111000100000101001110010001011000011011122122111111212222111221121222212211112121222111122112111111121211222212111111111111111111111", "positions_angstrom": [[6.089, 0.712, 17.16], [8.244, 7.063, 5.147], [1.873, 1.411, 6.966], [3.705, 4.127, 12.069], [10.154, 6.44, 15.122], [2.369, 6.245, 10.121], [1.326, 9.439, 7.235], [6.408, 6.159, 10.604], [9.767, 2.631, 9.582], [7.905, 9.722, 8.442], [6.25, 0.961, 11.291], [9.821, 8.393, 6.425], [5.859, 8.912, 12.026], [3.526, 5.778, 12.312], [4.308, 3.884, 6.355], [2.583, 0.749, 11.654], [6.104, 3.105, 9.813], [9.495, 9.501, 8.772], [7.973, 9.884, 5.231], [5.726, 4.216, 5.632], [7.394, 2.097, 5.499], [3.8, 10.243, 7.46], [8.785, 1.025, 14.237], [7.485, 3.846, 7.548], [7.343, 5.876, 9.347], [7.238, 3.66, 5.935], [0.405, 1.994, 6.715], [0.527, 2.374, 10.594], [7.622, 3.088, 12.138], [1.698, 5.361, 7.702], [5.334, 9.022, 13.601], [2.68, 9.256, 8.083], [2.334, 3.282, 12.386], [2.235, 9.64, 11.201], [8.438, 1.845, 10.052], [7.784, 0.582, 7.561], [1.443, 4.853, 6.171], [3.001, 4.612, 5.661], [4.919, 3.789, 13.016], [8.394, 4.509, 5.157], [8.338, 4.94, 8.406], [3.43, 1.327, 7.356], [1.965, 6.646, 8.641], [0.536, 7.417, 8.698], [6.845, 9.938, 11.251], [4.382, 4.26, 7.959], [9.356, 4.21, 9.44], [0.031, 8.687, 7.828], [7.431, 8.528, 7.404], [2.281, 9.746, 9.577], [5.358, 7.532, 14.321], [3.846, 9.641, 13.674], [0.649, 3.451, 6.078], [0.347, 5.81, 5.368], [6.883, 9.547, 9.657], [4.195, 2.248, 6.268], [9.213, 5.822, 5.683], [9.158, 5.789, 7.31], [7.079, 2.28, 10.861], [9.852, 1.128, 5.835], [2.298, 7.209, 15.058], [1.471, 1.991, 11.86], [8.248, 0.815, 6.007], [3.086, 7.684, 8.022], [8.273, 8.459, 5.988], [10.147, 2.132, 8.111], [3.53, 6.842, 11.069], [4.575, 3.262, 9.249], [3.798, 1.894, 8.828], [5.397, 1.862, 16.221], [3.258, 8.366, 11.441], [8.348, 9.886, 11.725], [9.28, 1.05, 21.374], [5.356, 9.886, 22.075], [0.455, 8.577, 17.171], [4.082, 2.744, 23.273], [5.555, 6.207, 21.762], [5.529, 2.782, 19.651], [5.365, 9.448, 19.84], [4.466, 4.56, 18.746], [9.654, 3.406, 15.06], [9.684, 7.944, 20.86], [8.15, 8.63, 18.647], [2.975, 7.769, 23.019], [6.446, 2.344, 15.148], [1.188, 4.42, 21.58], [5.449, 2.673, 21.732], [7.909, 1.007, 22.911], [0.518, 6.416, 21.562], [4.8, 3.079, 17.175], [7.734, 1.647, 19.072], [9.665, 1.353, 18.563], [2.735, 4.422, 22.882], [3.536, 9.724, 23.468], [8.957, 3.877, 21.008], [7.402, 6.853, 20.722], [0.117, 2.618, 21.839], [0.641, 8.256, 15.232], [6.155, 8.155, 22.564], [7.004, 5.994, 23.26], [3.942, 4.327, 21.237], [6.47, 4.392, 21.356], [1.046, 1.329, 17.446], [8.869, 9.528, 22.873], [1.281, 8.364, 22.11], [0.724, 4.272, 18.767], [9.193, 0.907, 16.725], [7.946, 2.904, 14.087], [7.622, 3.587, 19.426], [8.13, 7.628, 22.434], [0.782, 4.766, 16.83], [9.278, 2.676, 23.392], [9.476, 8.949, 14.34], [1.604, 2.752, 23.445], [1.706, 6.178, 23.324], [1.259, 0.761, 21.904], [4.128, 5.29, 15.325], [6.994, 6.963, 18.662], [1.945, 2.63, 15.288], [2.16, 8.714, 19.519], [10.367, 9.857, 21.311], [4.009, 7.797, 21.361], [3.543, 0.772, 18.429], [5.487, 0.777, 19.036], [6.293, 0.064, 23.65], [1.952, 9.959, 18.019], [4.035, 1.232, 15.642], [7.498, 4.863, 14.88], [6.707, 5.892, 12.087], [3.984, 7.923, 19.061], [9.202, 5.11, 16.116], [9.271, 3.632, 18.137], [8.041, 4.32, 22.758], [3.494, 6.188, 17.956], [6.572, 0.945, 21.346], [10.423, 10.065, 19.29], [5.615, 7.699, 17.507], [6.803, 2.759, 23.241], [9.434, 6.053, 22.77], [3.959, 0.947, 21.397], [4.16, 6.035, 23.282], [9.913, 7.861, 18.724], [2.835, 1.143, 23.043], [2.634, 3.696, 18.587], [0.464, 6.118, 19.537], [4.086, 7.224, 16.083], [6.344, 10.07, 14.279], [6.624, 4.873, 18.298], [0.141, 1.607, 15.393], [1.338, 10.245, 15.135], [0.879, 9.326, 11.96], [9.818, 10.237, 12.862], [3.323, 8.813, 17.228], [0.417, 2.509, 19.784], [5.177, 6.302, 19.732], [4.957, 6.694, 10.236], [0.638, 1.462, 13.127], [1.974, 4.961, 14.925], [8.824, 6.376, 17.746], [2.801, 0.685, 14.173], [2.824, 2.287, 17.085], [5.704, 5.456, 13.97], [7.914, 9.913, 15.65], [3.827, 3.955, 10.475]]}, "run_times": ["melt and quench of 2 cells with the learned potential PET-MAD, 64 runs (164 atoms): 3,296 to 5,388 s each on 4 vCPUs (AMD EPYC).", "r²SCAN relaxation, 126 runs (164 atoms): 92 to 1,962 s each on 16 vCPUs (AMD EPYC, Intel Xeon).", "HSE06 single point, 4 runs (164 atoms): 405 to 858 s each on 16 vCPUs (AMD EPYC, Intel Xeon)."]}